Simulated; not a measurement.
{"formula": "BiCrTeO6", "space_group": "P-31c", "property": "electronic permittivity and Born charges", "method": {"name": "HSE06 perturbation theory, with the ions held, on the structure from r²SCAN+U (U = 1 eV on Cr), in its magnetic order and averaged over that order's domains", "program": "dft", "known_error": "In our tests of HSE06 on 15 magnetic insulators, beside four in which it gave no value or didn't finish, the electronic permittivity was typically 6% from the measured one, and no crystal's mean error was much over 10%, except in two compounds of Eu, whose values were 20 and 51% too high."}, "notes": ["The indices and the reflectance, at normal incidence, hold well below the gap and above the vibrations, and the polarisability is by Clausius and Mossotti's relation. A single permittivity is a mean over directions, and the single index and the reflectance follow from the mean electronic permittivity. The principal indices are listed lowest first, and the birefringence is their spread.", "Tensors have x along a and y in the plane of a and b, and a Born tensor is that of the atom at its site's listed position, with a row for each direction of the field.", "The structure's stability wasn't tested in HSE06.", "The values leave out spin–orbit coupling.", "The remaining notes are on the crystal's structure and ground state.", "In our tests on oxides, the gap in r²SCAN with a U missed measured ones by 0.5 eV on average, and was about as often too wide as too narrow.", "With spin–orbit coupling a gap in r²SCAN+U is usually too narrow, so it needn't be nearer the real one than the gap without.", "r²SCAN+U can choose the wrong magnetic order, or give one to a crystal that really has none."], "caution": "Some of these results are doubtful; see the notes after them.", "structure": {"cell": {"a": 5.179, "c": 9.972}, "sites": [["Bi", "2b", 0, 0, 0], ["Cr", "2c", "1/3", "2/3", 0.25], ["Te", "2d", "2/3", "1/3", 0.25], ["O", "12i", 0.008, 0.3732, 0.6426]], "relaxed_in": "r²SCAN+U (U = 1 eV on Cr)", "starting_structure": "a calculated one from the Materials Project"}, "values": {"electronic_permittivity": 4.73, "refractive_index": 2.18, "principal_refractive_indices": [2.141, 2.192, 2.192], "birefringence": 0.051, "reflectance_below_the_gap": 0.137, "electronic_polarisability_Å3_per_formula_unit": 15.3, "electronic_permittivity_tensor": [[4.8, 0, 0], [0, 4.8, 0], [0, 0, 4.58]], "born_charges_e": [{"site": "Bi", "mean": 5.22, "tensor": [[4.82, -0.11, 0], [0.11, 4.82, 0], [0, 0, 6.02]]}, {"site": "Cr", "mean": 3.1, "tensor": [[3.44, 0, 0], [0, 3.44, 0], [0, 0, 2.42]]}, {"site": "Te", "mean": 5.47, "tensor": [[5.8, 0, 0], [0, 5.8, 0], [0, 0, 4.82]]}, {"site": "O", "mean": -2.3, "tensor": [[-2.26, 0.08, 0.69], [-0.05, -2.43, -1.07], [0.53, -1.08, -2.21]]}]}, "ground_state": {"method": "r²SCAN+U", "program": "dft", "energy_above_hull_meV_per_atom": 0, "magnetic_order": "antiferromagnetic"}, "notes_on_the_results": {"notes": ["Those differ slightly, which adds to the error of any difference between the runs, and can by itself fail a check.", "The field's k-mesh was a little too coarse. So HSE06's response is corrected by half of the change that PBEsol+U shows from that mesh to a converged one, since HSE06's electronic permittivity changed by about that share in our tests. Uncorrected, the mean electronic permittivity is 4.67.", "The remaining notes are on the crystal's structure and ground state.", "The ground state's band edges weren't searched for again with spin–orbit coupling, so its gap with that may be too wide."]}, "run_times": {"this_property": ["HSE06 single point (36 atoms, 12 k-points, spin-polarised): 64 s on 16 vCPUs (AMD EPYC).", "HSE06 DFPT permittivity and Born charges with their ground state (36 atoms, 12 k-points, spin-polarised): 65 min on 32 vCPUs (AMD EPYC).", "PBEsol+U single point (36 atoms, 24 k-points, spin-polarised): 26 s on 4 vCPUs (AMD EPYC).", "PBEsol+U single point (36 atoms, 90 k-points, spin-polarised): 21 s on 16 vCPUs (AMD EPYC).", "PBEsol+U single point with band energies, 3 runs (36 atoms, 90 k-points, spin-polarised): from 30 s (bands at 31 k-points) to 61 s (bands at 75 k-points) on 16 vCPUs (AMD EPYC), summing to 2.3 min.", "PBEsol+U DFPT permittivity and Born charges with their ground state (36 atoms, 12 k-points, spin-polarised): 3.9 min on 16 vCPUs (AMD EPYC).", "PBEsol+U DFPT permittivity and Born charges with their ground state (36 atoms, 45 k-points, further k-points of its own for the field's response, spin-polarised): 2.5 min on 16 vCPUs (AMD EPYC).", "Together these used 37 vCPU-hours."]}}